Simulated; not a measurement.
{"material": "amorphous Hf₈₃Ta₁₇ oxide", "family": "amorphous high-κ oxides", "design": {"base": "Hf", "second": "Ta", "second_percent": 17, "third": null, "third_percent": 0, "fourth": null, "fourth_percent": 0, "nitrogen": 0}, "nominal_atomic_percent": {"Hf": 26.9, "O": 67.59, "Ta": 5.51}, "method": "The learned potential PET-MAD-S 1.6 cooled 6 melts of about 101 atoms (starting temperature 4100 to 4500 K) at 91 to 99 K/ps, with its pressure corrected to DFT's, to 45% of their starting temperature, and then to 300 K in a few ps. r²SCAN+rVV10 then relaxed each glass's atoms and volume at 0 K. Springs kept the hot anions from pairing. So fast a quench leaves more disorder than a real glass has, and the composition may really crystallise or unmix. VASP then calculated the cells in r²SCAN+rVV10 at one k-point, without spin. A cell counts as relaxed if no force is over 0.15 eV/Å. A learned potential proposes how the ions follow a strain or a field, and directions in which it slides are pinned. That can leave one cell's modulus a fifth too high. The moduli are Voigt's averages, an upper bound. Neighbours are counted within 1.32 times the cation's usual distance to its three nearest anions, and their means are over the cations. The mean bond length averages each kind of bond's median. The formation energy is from the elements' crystals and molecules, whose runs had their own cutoff and k-meshes, with no correction. The electrons' responses are plain r²SCAN's. The spectrum is of independent electrons on a finer mesh, with the empty bands raised by HSE06's shift. Tauc's line is fitted where α is 30,000 to 200,000 per cm, and no gap is given where it ends well below the cells' lowest transitions. The index is at 633 nm, from ε∞ in a finite field, with that spectrum's dispersion.", "check_against_measurements": {"summary": "Against measurements on dense films and bulk glasses of oxides and oxynitrides, this method's mean error, and its root-mean-square error in a change, were: density 1% low and 5% (45 cases); Young's modulus 18% low and 21% (29 cases); index 1% high and 3% (34 cases); dielectric constant κ 3% low and 37% (76 cases); Tauc gap 13% low and 23% (31 cases, and 1 with no value). Over amorphous materials of all sorts, they were 1% high and 2% for 50 bond lengths, and 1% high and 13% for 53 coordination numbers. No formation energy or thermal conductivity was compared.", "properties": {"density": {"bar": "met", "least_change_taken_as_resolved": "12%"}, "Young's modulus": {"bar": "missed, with an error in a change of 21% (23% among films), against a bar of 11% and 64% for predicting no change", "least_change_taken_as_resolved": "26%"}, "refractive index": {"bar": "missed, with an error in a change of 4.1% among films, against a bar of 3.5% and 19% for predicting no change", "least_change_taken_as_resolved": "7%"}, "dielectric constant κ": {"bar": "missed, with an error in a change of 37% (45% among films), against a bar of 15% and 90% for predicting no change", "least_change_taken_as_resolved": "57%"}, "Tauc gap": {"bar": "missed, with an error in a change of 23%, against a bar of 9% and 39% for predicting no change", "least_change_taken_as_resolved": "26%"}, "mean bond length": {"bar": "missed, with an error in a change of 2.7% among films, against a bar of 2% and 22% for predicting no change", "least_change_taken_as_resolved": "4%"}, "mean coordination number": {"bar": "missed, with an error in a change of 13% (15% among films), against a bar of 10% and 69% for predicting no change", "least_change_taken_as_resolved": "17%"}}}, "density_g_per_cm3": {"mean": 9.177, "standard_error": 0.07, "cells": 6}, "youngs_modulus_gpa": {"mean": 139.065, "standard_error": 7.215, "cells": 6}, "refractive_index": {"mean": 2.092, "standard_error": 0.01, "cells": 4}, "static_dielectric_constant": {"mean": 18.392, "standard_error": 0.919, "cells": 4}, "tauc_gap_ev": {"mean": 5.069, "standard_error": 0.052, "cells": 4}, "mean_coordination": {"mean": 6.296, "standard_error": 0.051, "cells": 6}, "mean_bond_length_angstrom": {"mean": 2.083, "standard_error": 0.007, "cells": 6}, "formation_energy_ev_per_atom": {"mean": -3.585, "standard_error": 0.008, "cells": 6}, "reuss_lower_bound_on_youngs_modulus_gpa": 122.015, "neighbours": {"Hf": {"O": {"number": 6.389, "median_distance_angstrom": 2.105}}, "O": {"Hf": {"number": 2.531, "median_distance_angstrom": 2.105}, "Ta": {"number": 0.487, "median_distance_angstrom": 1.973}}, "Ta": {"O": {"number": 5.853, "median_distance_angstrom": 1.973}}}, "spectrum": {"note": "Near and below the gap it includes the defect states that so fast a quench leaves.", "photon_energy_ev": [4.1, 4.6, 5.1, 5.6, 6.1, 6.6, 7.1, 7.6, 8.1], "epsilon_2": [0.0, 0.0, 0.052, 0.379, 1.308, 2.562, 3.842, 4.863, 5.322]}, "notes_on_the_results": {"remarks": ["HSE06's highest filled and lowest empty levels at Γ, which may be a defect's, lie 5.07, 4.94, 4.84, 4.89 eV apart in the cells. It puts the six levels on each side of the gap 1.09 eV further apart, on average, than r²SCAN does.", "Tauc's line is fitted to the cells' mean r²SCAN spectrum of independent electrons, raised by that much, where α is 30,000 to 200,000 cm⁻¹. α first reaches 10,000 cm⁻¹ at 5.25 eV and 100,000 cm⁻¹ at 5.90 eV.", "The cells' own indices are 2.101, 2.084, 2.068, 2.113, and those cells' mean density is 9.087 g/cm³."]}, "run_times": ["melt and quench on the learned potential PET-MAD-S 1.6, 4 runs (102 atoms): 4,979 to 10,414 s each on 4 vCPUs (AMD EPYC).", "r²SCAN+rVV10 relaxation in VASP, 6 runs (98 to 102 atoms): 305 to 1,358 s each on 16 vCPUs (AMD EPYC, Intel Xeon).", "r²SCAN response to a field in VASP, 4 runs (98 to 102 atoms): 807 to 1,181 s each on 16 vCPUs (Intel Xeon).", "r²SCAN+rVV10 force constants in VASP, 4 runs (98 to 102 atoms): 514 to 886 s each on 16 vCPUs (AMD EPYC, Intel Xeon).", "r²SCAN+rVV10 elastic constants in VASP, 6 runs (98 to 102 atoms): 824 to 1,423 s each on 16 vCPUs (AMD EPYC, Intel Xeon).", "HSE06 levels in VASP, 4 runs (98 to 102 atoms): 230 to 293 s each on 16 vCPUs (AMD EPYC, Intel Xeon).", "r²SCAN optical spectrum in VASP, 4 runs (98 to 102 atoms): 495 to 1,131 s each on 16 vCPUs (AMD EPYC, Intel Xeon).", "melt and quench on the learned potential PET-MAD-S 1.6 (with VASP's single points, to correct its pressure), 2 runs (98 to 99 atoms): 6,592 to 7,093 s each on 4 vCPUs (AMD EPYC)."]}